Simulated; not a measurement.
{"formula": "P2TeSe6", "space_group": "R3", "property": "Seebeck coefficient against doping and temperature", "of": {"carriers": "holes"}, "method": {"name": "Boltzmann equation at a constant relaxation time, on HSE06's bands with spin–orbit coupling, as our own script fitted them to its levels and r²SCAN's", "program": "The DFT code and BoltzTraP2 26.3.1", "known_error": "In our only tests with gaps over 1 eV in r²SCAN, on three oxides and TiCoSb, whose gaps reach 2.2 eV, it fell short of all 14 measured coefficients, typically by a third."}, "notes": ["BoltzTraP2 interpolated the bands from 344 k-points that symmetry leaves distinct, and misses further points near the edges by about 1 meV.", "Each mass is that of one parabolic band with as many holes and the same conductivity or Seebeck coefficient.", "The values without an axis are for grains of all orientations side by side.", "While one sign of carrier conducts, the coefficient depends on how the relaxation time changes with energy, and not on its length. The second set of values has scattering in proportion to the density of states, which in doped crystals missed measurements by more, nearly always falling short, and sometimes had the wrong sign.", "The highest power factor is sought among the dopings of 10¹⁷ to 10²¹ per cm³ that give the coefficient the carriers' own sign, and leave the Fermi level within 0.5 eV of the gap.", "Doping only moves the Fermi level in the static crystal's bands, which is crude at 10²¹ per cm³. Phonon drag and polarons are left out, and whether the crystal can be so doped or so heated isn't calculated.", "The remaining notes are on the crystal's structure and ground state.", "The gap in r²SCAN+rVV10 is typically 20 to 30% too narrow, by our tests.", "With spin–orbit coupling a gap in r²SCAN+rVV10 is usually too narrow, so it needn't be nearer the real one than the gap without."], "structure": {"cell": {"a": 6.466, "c": 20.009}, "sites": [["P", "3a", 0, 0, 0], ["P", "3a", 0, 0, 0.112], ["Te", "3a", 0, 0, 0.3881], ["Se", "9b", 0.0106, 0.6709, 0.8098], ["Se", "9b", 0.0183, 0.3342, 0.6357]], "relaxed_in": "r²SCAN+rVV10", "starting_structure": "a guess, made by putting other elements into another crystal's structure, and relaxing or resizing it with learned potentials"}, "values": {"net_doping_per_cm3": [1e+18, 1e+19, 1e+20, 1e+21], "seebeck_coefficient_microvolt_per_K": {"300 K": [618, 420, 228, 83], "600 K": [708, 510, 314, 130], "900 K": [745, 548, 350, 154]}, "seebeck_coefficient_with_scattering_by_density_of_states_microvolt_per_K": {"300 K": [576, 377, 182, 53], "600 K": [658, 460, 264, 98], "900 K": [706, 509, 312, 128]}, "seebeck_coefficient_by_axis_microvolt_per_K": {"a": {"300 K": [623, 425, 232, 89], "600 K": [715, 517, 320, 135], "900 K": [751, 553, 355, 158]}, "c": {"300 K": [607, 409, 216, 65], "600 K": [689, 490, 294, 112], "900 K": [727, 530, 332, 139]}}, "conductivity_over_relaxation_time_1e18_per_ohm_m_s": {"300 K": [0.018, 0.18, 1.8, 18], "600 K": [0.018, 0.18, 1.8, 17], "900 K": [0.016, 0.16, 1.6, 15]}, "conductivity_over_relaxation_time_by_axis_1e18_per_ohm_m_s": {"a": {"300 K": [0.02, 0.2, 2.0, 20], "600 K": [0.02, 0.2, 2.0, 20], "900 K": [0.019, 0.19, 1.9, 18]}, "c": {"300 K": [0.016, 0.16, 1.6, 13], "600 K": [0.014, 0.14, 1.3, 11], "900 K": [0.012, 0.12, 1.1, 9.8]}}, "undoped_seebeck_coefficient_microvolt_per_K": {"900 K": 318}, "undoped_seebeck_coefficient_with_scattering_by_density_of_states_microvolt_per_K": {"900 K": 335}, "undoped_seebeck_coefficient_by_axis_microvolt_per_K": {"a": {"900 K": 387}, "c": {"900 K": 130}}, "undoped_conductivity_over_relaxation_time_1e18_per_ohm_m_s": {"900 K": 0.00067}, "undoped_conductivity_over_relaxation_time_by_axis_1e18_per_ohm_m_s": {"a": {"900 K": 0.00073}, "c": {"900 K": 0.00054}}, "undoped_carriers_of_each_sign_per_cm3": {"900 K": 2.6e+16}, "fermi_level_below_the_valence_band_top_eV": {"300 K": [-0.13, -0.07, 0.0, 0.12], "600 K": [-0.3, -0.18, -0.06, 0.1], "900 K": [-0.5, -0.32, -0.14, 0.08]}, "conductivity_mass_in_electron_masses": {"300 K": [1.5, 1.5, 1.5, 1.6], "600 K": [1.6, 1.6, 1.6, 1.7], "900 K": [1.7, 1.7, 1.7, 1.9]}, "seebeck_mass_in_electron_masses": {"300 K": [2.6, 2.6, 2.6, 2.9], "600 K": [2.6, 2.6, 2.6, 2.5], "900 K": [2.4, 2.4, 2.3, 2.1]}, "highest_power_factor_over_relaxation_time_1e10_W_per_m_K2_s": {"300 K": 13, "600 K": 30, "900 K": 37}, "doping_at_that_power_factor_per_cm3": {"300 K": 6e+20, "600 K": 7e+20, "900 K": 7e+20}, "seebeck_coefficient_at_that_power_factor_microvolt_per_K": {"300 K": 106, "600 K": 159, "900 K": 180}, "gap_of_these_bands_eV": 1.58}, "ground_state": {"method": "r²SCAN+rVV10", "program": "dft", "energy_above_hull_meV_per_atom": 0, "magnetic_order": "none"}, "notes_on_the_results": {"notes": ["The bands are r²SCAN's, corrected by a fit to HSE06's own levels at 34 k-points. Near the edges the fit misses a point that is left out of it by about 3 meV, on average.", "The bands have a gap of 1.58 eV, against a gap of 1.31 eV in r²SCAN with spin–orbit coupling.", "Within 0.3 eV of their top, the valence bands have maxima at a point near k = (0.18, −0.15, 1.42) (one valley, in one spin–orbit branch) and at the zone-boundary point k = (0, 0, 1.5) (one valley, in one spin–orbit branch, 0.07 eV lower). Here k is in the reciprocal axes of the conventional cell. Valleys with a barrier of under 15 meV between them count as one. Where the coupling parts the spins, a valley that is named for a point may lie beside it.", "The undoped values hang on the gap, and the coefficient above all on the assumption that electrons and holes have the same relaxation time. At 900 K they hold only for a perfect crystal, since a real one's defects can outnumber so few carriers. At 300 and 600 K the gap is too wide for the sums to give them."]}, "run_times": {"this_property": ["r²SCAN single point, 2 runs (9 atoms): 9 s (50 k-points) and 20 s (196 k-points) on 4 vCPUs (AMD EPYC).", "r²SCAN single point with band energies, 4 runs (9 atoms, 50 k-points): from 13 s (bands at 15 k-points) to 27 s (bands at 69 k-points) on 4 vCPUs (AMD EPYC), summing to 78 s.", "r²SCAN+SOC single point with band energies, 7 runs (9 atoms, 50 k-points): from 7 s (bands at 4 k-points) to 53 s (bands at 119 k-points) on 16 vCPUs (AMD EPYC), summing to 3.2 min.", "Gaussian-process model of a hybrid's correction to the bands, 3 runs: 2 to 3 s each on 4 vCPUs (AMD EPYC), summing to 8 s.", "HSE06+SOC single point with band energies, 2 runs (9 atoms, 16 k-points, light settings): 3.0 min (bands at 12 k-points) and 5.2 min (bands at 18 k-points) on 16 vCPUs (AMD EPYC).", "BoltzTraP2, band interpolation and Boltzmann transport (9 atoms, 18 bands, 344 irreducible k-points): 8 s on 4 vCPUs (AMD EPYC).", "BoltzTraP2, band interpolation and search for valleys (9 atoms, 18 bands, 344 irreducible k-points): 4 s on 4 vCPUs (AMD EPYC).", "Together these used 3.2 vCPU-hours."]}}